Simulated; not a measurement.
{"formula": "InSb3Se6", "space_group": "P2_1/m", "property": "spin–orbit splittings at the band edges", "method": {"name": "r²SCAN with spin–orbit coupling", "program": "dft", "known_error": "In our tests on 11 semiconductors with no atom heavier than tellurium, r²SCAN's split-off energies were typically 5% under the measured ones (in Carrier and Wei, arXiv:cond-mat/0403409), while its gaps are usually too narrow, and its spin splittings have had only one test against measurement (Sakano et al., arXiv:1205.3005)."}, "notes": ["The bands, and so the gap, were made self-consistent with spin–orbit coupling, with no atom moved.", "The crystal has an inversion, which with time reversal keeps every level twofold, so no band's spins are split.", "Coordinates of k are in the reciprocal axes of the conventional cell."], "caution": "The crystal's structure or ground state is in some doubt; see the notes after the results.", "structure": {"cell": {"a": 9.44, "b": 3.988, "c": 14.643, "beta": 89.5}, "sites": [["In", "2e", 0.1462, 0.25, 0.4466], ["Sb", "2e", 0.3278, 0.25, 0.9621], ["Sb", "2e", 0.5105, 0.25, 0.6373], ["Sb", "2e", 0.9738, 0.25, 0.2013], ["Se", "2e", 0.0237, 0.25, 0.6136], ["Se", "2e", -0.038, 0.25, -0.0893], ["Se", "2e", 0.3213, 0.25, 0.2976], ["Se", "2e", 0.5911, 0.25, 0.9097], ["Se", "2e", 0.6615, 0.25, 0.4854], ["Se", "2e", 0.6984, 0.25, 0.1831]], "relaxed_in": "r²SCAN+rVV10", "starting_structure": "a calculated one from the Alexandria database"}, "values": {"r²SCAN_gap_without_the_coupling_eV": 0.4, "r²SCAN_gap_with_the_coupling_eV": 0.36, "valence_top_at": "zone-boundary point k = (0.5, 0, 0)", "conduction_bottom_at": "zone-boundary point k = (0.5, 0, 0)", "valence_spin_splitting_meV": 0, "valence_spin_splitting_coefficient_α_eV_Å": 0, "conduction_spin_splitting_meV": 0, "conduction_spin_splitting_coefficient_α_eV_Å": 0}, "ground_state": {"method": "r²SCAN+rVV10", "program": "dft", "energy_above_hull_meV_per_atom": 12, "magnetic_order": "none"}, "notes_on_the_results": {"notes": ["Without the coupling, neither edge is a threefold level that lies clear of the other bands, so no split-off energy is given.", "The remaining notes are on the crystal's structure and ground state.", "The crystal's relaxation moved far from the starting structure.", "The ground state's band edges weren't searched for again with spin–orbit coupling, so its gap with that may be too wide.", "In r²SCAN+rVV10, a gap as narrow as this crystal's is often half the real one, or less."]}, "run_times": {"this_property": ["r²SCAN single point, 2 runs (20 atoms): 12 s (20 k-points) and 46 s (72 k-points) on 4 vCPUs.", "r²SCAN single point with band energies (20 atoms, 48 k-points, bands at 97 k-points): 4 s on one H100 GPU.", "r²SCAN single point with band energies (20 atoms, 48 k-points, bands at 22 k-points): 50 s on 4 vCPUs (Intel Xeon 6975P-C).", "r²SCAN+SOC single point with band energies (20 atoms, 30 k-points, with a search for the band edges over many further k-points): 53 s on 16 vCPUs (AMD EPYC).", "Together these used 21 vCPU-minutes and 4 s of an H100."]}}